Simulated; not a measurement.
{"formula": "Ba7SrTi8O24", "space_group": "I4mm", "property": "electronic permittivity and Born charges", "method": {"name": "HSE06 perturbation theory, with the ions held, on the structure from r²SCAN", "program": "dft", "known_error": "In our tests of HSE06 on 19 crystals without moments, the electronic permittivity was typically 2% from the measured one, and at worst 35% too low."}, "notes": ["The indices and the reflectance, at normal incidence, hold well below the gap and above the vibrations, and the polarisability is by Clausius and Mossotti's relation. A single permittivity is a mean over directions, and the single index and the reflectance follow from the mean electronic permittivity. The principal indices are listed lowest first, and the birefringence is their spread.", "Tensors have x along a and y in the plane of a and b, and a Born tensor is that of the atom at its site's listed position, with a row for each direction of the field. An element's sites are numbered in the structure's order.", "The remaining notes are on the crystal's structure and ground state.", "The gap in r²SCAN is typically 20 to 30% too narrow, by our tests."], "caution": "Some of these results are doubtful; see the notes after them.", "values": {"electronic_permittivity": 4.99, "refractive_index": 2.23, "principal_refractive_indices": [2.167, 2.265, 2.265], "birefringence": 0.098, "reflectance_below_the_gap": 0.145, "electronic_polarisability_Å3_per_formula_unit": 70.0, "electronic_permittivity_tensor": [[5.13, 0, 0], [0, 5.13, 0], [0, 0, 4.7]], "born_charges_e": [{"site": "Ba1", "mean": 2.76, "tensor": [[2.72, 0, 0], [0, 2.72, 0], [0, 0, 2.82]]}, {"site": "Ba2", "mean": 2.75, "tensor": [[2.69, 0, 0], [0, 2.69, 0], [0, 0, 2.87]]}, {"site": "Ba3", "mean": 2.76, "tensor": [[2.72, 0, 0], [0, 2.72, 0], [0, 0, 2.84]]}, {"site": "Ba4", "mean": 2.75, "tensor": [[2.68, 0, 0], [0, 2.72, 0], [0, 0, 2.84]]}, {"site": "Ba5", "mean": 2.75, "tensor": [[2.71, 0, 0], [0, 2.72, 0], [0, 0, 2.83]]}, {"site": "Sr", "mean": 2.58, "tensor": [[2.55, 0, 0], [0, 2.55, 0], [0, 0, 2.64]]}, {"site": "Ti1", "mean": 6.21, "tensor": [[6.61, -0.03, 0.06], [-0.03, 6.61, 0.06], [0.02, 0.02, 5.42]]}, {"site": "Ti2", "mean": 6.23, "tensor": [[6.61, 0.01, 0.03], [0.01, 6.61, 0.03], [0.01, 0.01, 5.46]]}, {"site": "O1", "mean": -2.76, "tensor": [[-1.9, 0.07, -0.02], [0.07, -1.9, -0.02], [0.01, 0.01, -4.47]]}, {"site": "O2", "mean": -2.77, "tensor": [[-1.97, 0.01, -0.02], [0.01, -1.97, -0.02], [-0.01, -0.01, -4.36]]}, {"site": "O3", "mean": -3.09, "tensor": [[-2.02, 0, 0.05], [0, -5.37, 0], [0.05, 0, -1.89]]}, {"site": "O4", "mean": -3.1, "tensor": [[-2.0, 0, -0.06], [0, -5.43, 0], [-0.06, 0, -1.88]]}, {"site": "O5", "mean": -3.09, "tensor": [[-2.08, 0, 0.01], [0, -5.23, 0], [0, 0, -1.96]]}, {"site": "O6", "mean": -3.09, "tensor": [[-2.07, 0, 0], [0, -5.26, 0], [-0.01, 0, -1.94]]}]}, "structure": {"cell": {"a": 7.928, "c": 16.353}, "sites": [["Ba", "2a", 0, 0, 0], ["Ba", "2a", 0, 0, 0.2486], ["Ba", "2a", 0, 0, 0.4981], ["Ba", "4b", 0, 0.5, 0.2488], ["Ba", "4b", 0, 0.5, 0.499], ["Sr", "2a", 0, 0, 0.7528], ["Ti", "8c", 0.2482, 0.2482, 0.6292], ["Ti", "8c", 0.2489, 0.2489, 0.8774], ["O", "8c", 0.2455, 0.2455, 0.7406], ["O", "8c", 0.2494, 0.2494, 0.9894], ["O", "8d", 0.2466, 0, 0.8671], ["O", "8d", 0.2481, 0, 0.6189], ["O", "8d", 0.251, 0, 0.1201], ["O", "8d", 0.2511, 0, 0.3679]], "relaxed_in": "r²SCAN", "starting_structure": "an ordered model of a disordered alloy, made by putting other elements into a structure from the Materials Project or the Crystallography Open Database and relaxing it with the learned potential PET-OMat"}, "ground_state": {"method": "r²SCAN", "program": "dft", "energy_above_hull_meV_per_atom": 4, "magnetic_order": "none"}, "notes_on_the_results": {"notes": ["The structure's stability wasn't tested in HSE06. In r²SCAN a vibration at Γ is imaginary, at 118i cm⁻¹."]}, "run_times": {"this_property": ["HSE06 single point (40 atoms, 16 k-points): 65 s on 16 vCPUs (AMD EPYC).", "HSE06 DFPT permittivity and Born charges with their ground state (40 atoms, 16 k-points): 9.7 min on 32 vCPUs (AMD EPYC).", "Together these used 5.5 vCPU-hours."]}}